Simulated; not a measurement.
{"formula": "Ti3Mo2Au", "space_group": "P4/mmm", "property": "optical response and colour of a metal", "method": {"name": "r²SCAN", "program": "dft", "known_error": "In our tests on 21 metals, its reflectance near 633 nm missed the measured one by 4 percentage points in the median, but by 19 to 28 in copper, TiN and AuAl₂, and in an earlier test by 38 in VN."}, "notes": ["The spectrum is that of independent particles, without local fields or spin–orbit coupling. The free electrons' damping isn't calculated, but taken as 0.1 eV. The transitions between bands are smeared by 0.1 eV, and their lifetimes, which would smooth peaks and dips, are left out.", "A reflectance is a flat surface's at normal incidence, and the colour is that of its mirror reflection in daylight. They and ε are means over polarisations. The film is free-standing and has that mean ε, and the sunlight is AM1.5G. The sphere is far smaller than the wavelength, and a value for a range is a mean over photon energy. The dip is the lowest clear local minimum from 390 to 750 nm, and its place is only rough.", "The lowest plasmon is taken as the first energy at which ε₁ rises through zero with an ε₂ under 2, or under 5 if that zero is sharp. The strongest peak of energy loss can lie far higher. Over 8 eV ε₁ often grazes zero, so the plasmon can be many eV wide, and another zero could have counted. Its energy hasn't been tested against measurement."], "structure": {"cell": {"a": 3.204, "c": 9.413}, "sites": [["Ti", "1a", 0, 0, 0], ["Ti", "2g", 0, 0, 0.3178], ["Mo", "2h", 0.5, 0.5, 0.1686], ["Au", "1d", 0.5, 0.5, 0.5]], "relaxed_in": "r²SCAN", "starting_structure": "a calculated one from the Alexandria database"}, "values": {"unscreened_plasma_energy_of_free_electrons_eV": 4.5, "least_unscreened_plasma_energy_over_polarisations_eV": 3.46, "polarisation_of_plasmon_and_onset": "across c", "lowest_plasmon_eV": 11.46, "interband_onset_eV": null, "reflectance_percent": {"450 nm": 55, "550 nm": 57, "633 nm": 56, "650 nm": 56}, "permittivity_at_633_nm": {"ε1": 0.81, "ε2": 23}, "dip_in_reflectance": {"wavelength_nm": 410, "reflectance_percent": 49}, "interband_ε2": {"0.5 eV": 87, "0.75 eV": 71, "1 eV": 54, "1.25 eV": 37, "1.5 eV": 28, "2 eV": 23, "3 eV": 17, "5 eV": 12}, "colour_CIELAB": {"L*": 80, "a*": -1, "b*": 2, "C*": 2}, "sunlight_absorbed_by_an_opaque_piece_percent": 37, "daylight_through_a_10_nm_film_percent": 19, "width_of_hyperbolic_range_eV": 0.0, "absorption_of_a_small_sphere_in_water_um2_per_um3": {"400 to 700 nm": 12, "700 to 1350 nm": 4.3}, "mean_interband_ε2_from_800_to_2500_nm": 54}, "ground_state": {"method": "r²SCAN", "program": "dft", "energy_above_hull_meV_per_atom": 43, "magnetic_order": "none"}, "notes_on_the_results": {"notes": ["The free electrons' plasma energy is 4.50 eV (4.9 across c and 3.5 along c). The plasmon is given for light polarised across c, where the crystal conducts best. That polarisation's ε₁ first rises through zero at 1.83 eV, but with an ε₂ of 20 that is too damped to count as a plasmon. The lowest zero that is sharp, or has little loss, is the plasmon at 11.46 eV.", "Up to 8 eV, the mean ε₂ of the transitions between bands has a local peak of 23 at 3.5 eV. For light polarised across c, the ε₂ of the transitions between bands is already over 1 at 0.3 eV, the lowest energy that is looked at, so no onset is given. A clear window, in which it stays under 1 just above the plasmon, is looked for only where the plasmon lies under 5 eV.", "At 633 nm, by axis, ε is 3.9 + 23i across c and −5.5 + 23i along c. Depending on the polarisation, it reflects 54% across c and 61% along c, a contrast of 7 points.", "The absorption of a small sphere of it in water has no strong, clear peak between 0.5 and 5 eV, but rises to 42 μm² per μm³ by 5 eV. The sphere's plasmon needs ε₁ near −3.5 and a small ε₂.", "From 2.31 eV to 2.93 eV, ε₁ is negative for one polarisation and positive for another, and that is the widest of several such stretches. But to count as hyperbolic it has to be larger in size than ε₂ in both, and no such range is 0.05 eV wide. Within that stretch it comes nearest at 2.72 eV, where ε is −2.7 + 20i across c and 3.2 + 21i along c."]}, "run_times": {"this_property": ["r²SCAN single point with independent-particle optics (6 atoms, 588 k-points, 147-point k-mesh for the optics, 98 bands, k·p interpolation between the k-points): 20 s on 4 vCPUs (AMD EPYC)."]}}